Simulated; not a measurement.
{"formula": "Nb2O2F3", "space_group": "C2/c", "property": "magnetic ground state among collinear orders", "method": {"name": "r²SCAN", "program": "dft", "known_error": "On insulators without a U in our tests, it told rightly whether a magnet has a net moment or is an antiferromagnet in 124 of 135, missed measured ordered moments by 0.4 μB on average, and gave an order to 9 of 22 that really have none."}, "notes": ["The moments are spins alone, and a site's is that within a sphere whose radius is about 0.4 of its atom's shortest bond."], "caution": "Some of these results are doubtful; see the notes after them.", "structure": {"cell": {"a": 12.984, "b": 5.188, "c": 5.721, "beta": 110.3}, "sites": [["Nb", "8f", 0.1599, 0.2453, 0.3134], ["O", "8f", 0.2007, 0.0411, 0.6403], ["F", "4e", 0, 0.1087, 0.25], ["F", "8f", 0.103, 0.4498, 0.9705]], "relaxed_in": "r²SCAN", "starting_structure": "a measured one from the Crystallography Open Database"}, "values": {"magnetic_order": "antiferromagnetic", "kind_of_order_is_decided_in_this_method": false, "net_moment_μB_per_formula_unit": 0.0, "site_moments_μB": {"Nb": [0.21, -0.21]}, "list_of_orders": [{"order": "the ground state's order (spins opposed in none of the Nb–Nb pairs at 3.73 Å, none at 3.83 Å, all at 3.96 Å and all at 5.12 Å)", "energy_meV_per_magnetic_atom": -0.9}, {"order": "parallel spins", "energy_meV_per_magnetic_atom": 0}, {"order": "spins opposed in half of the Nb–Nb pairs at 3.73 Å, half at 3.83 Å, half at 3.96 Å and none at 5.12 Å (0.2 μB on only half of the Nb)", "energy_meV_per_magnetic_atom": 0.7}, {"order": "spins opposed in half of the Nb–Nb pairs at 3.73 Å, half at 3.83 Å, half at 3.96 Å and all at 5.12 Å (0.2 μB on only half of the Nb)", "energy_meV_per_magnetic_atom": 1.1}]}, "ground_state": {"method": "r²SCAN", "program": "dft", "energy_above_hull_meV_per_atom": 0}, "notes_on_the_results": {"notes": ["By their coarse meshes of k-points, the list's energies can be several meV off.", "The magnetic order is undecided, since the lowest states are too close to rank with confidence. One of them has a net moment of 1.0 μB per formula unit, and the values are for another. Spins are parallel out to 3.89 Å, and opposed in all of the Nb–Nb pairs at 3.96 Å and in none at 4.92 Å. The spins form (100) layers 2.2 to 3.9 Å apart, two up and two down. The pairs that O or F bridges at over 140° are Nb–O–Nb at 3.83 Å (145°), all parallel; and Nb–F–Nb at 3.96 Å (141°), all opposed.", "This is the lowest state found from 13 collinear starts. The list's distances and energies, per Nb, are from rougher runs with fewer k-points, on the structure relaxed from parallel spins. With the full k-points, and relaxed only where that promised a gain, this state lies 0.9 meV per Nb below parallel spins. The gap depends on the order: in r²SCAN and on the same k-points, another state, with a net moment of 1.0 μB per formula unit, has a gap that is 0.07 eV narrower. In the rougher runs, an opposed order at +0.7 meV per Nb has a gap in r²SCAN that is 0.38 eV wider than parallel spins'. The list leaves out further states, from +7.4 up.", "In r²SCAN, a gap as narrow as this crystal's is often half the real one, or less."]}}